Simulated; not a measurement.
{"formula": "Y2Si2O7", "space_group": "C2/m", "property": "point defect", "of": {"defect": "N on O's site", "site": ["O", "2c", 0, 0, 0.5]}, "method": {"name": "HSE06 supercell at one k-point, with the atoms held where r²SCAN left them after a search in PBEsol, and corrected for its size", "program": "VASP 6.6.1, with our DFT code for the band gap and the permittivities, and pydefect 0.10.1 for the correction", "known_error": "Only two deep acceptors' levels were checked, which were 0.06 and 0.13 eV deeper than measured."}, "notes": ["Charges from +1 to −1 were calculated, in a supercell of 66 atoms whose images lie 9.5 Å apart. There, at one mean-value k-point, away from Γ, VASP relaxed nine defect structures with PBEsol, and then, with r²SCAN, the best at each charge that the defect held. A relaxation stops, often at its first step in the second functional, once it is predicted to gain under 4 meV more in the first or 8 meV in the second, and that gain is counted. One that runs out of steps may have up to 50 meV left. The size correction (after Kumagai and Oba) uses a static permittivity of 8.1 to 9.4 by axis. Of three sites it is on the one that is lowest at a charge of −1, by 0.38 and 0.53 eV in PBEsol. Its other charges were started only there, and on another site its levels may differ.", "Each charge's spin was chosen in PBEsol, at a k-point that splits degenerate levels, so a higher one may be the true one. Only the nearest neighbours are listed, so longer bonds may be left out.", "The remaining notes are on the crystal's structure and ground state.", "The gap in r²SCAN is typically 20 to 30% too narrow, by our tests."], "caution": "Some of these results are doubtful; see the notes after them.", "values": {"host_band_gap_eV": 6.59, "stable_charges": [1, 0, -1], "transition_levels": [{"charges": "+1/0", "above_valence_band_eV": 1.35, "below_conduction_band_eV": 5.25}, {"charges": "0/-1", "above_valence_band_eV": 2.78, "below_conduction_band_eV": 3.82}]}, "structure": {"cell": {"a": 6.884, "b": 8.992, "c": 4.732, "beta": 101.8}, "sites": [["Y", "4g", 0, 0.3065, 0], ["Si", "4i", 0.2179, 0, 0.4128], ["O", "2c", 0, 0, 0.5], ["O", "4i", 0.3798, 0, 0.7144], ["O", "8j", 0.2357, 0.1489, 0.2224]], "relaxed_in": "r²SCAN", "starting_structure": "a measured one from the Crystallography Open Database"}, "ground_state": {"method": "r²SCAN", "program": "our DFT code", "energy_above_hull_meV_per_atom": 0, "magnetic_order": "none"}, "notes_on_the_results": {"notes": ["VASP then ran HSE06 on three of the defect's structures and on the perfect cell, with the atoms held. Those are the states that were stable in r²SCAN or might become so, and the hybrid hasn't tested any other charge. The valence-band top is the perfect cell's highest level, moved by r²SCAN's step from its k-point to the true top, and the gap of 6.6 eV is HSE06's by our DFT code.", "As the Fermi level rises through the gap, the defect's charge goes from +1 to 0, then −1. (+1/0) lies 1.35 eV above the valence-band top and 5.25 eV below the conduction-band bottom. (0/−1) lies 2.78 eV above the valence-band top and 3.82 eV below the conduction-band bottom.", "Counting from the valence-band top, the study from r²SCAN's energies, in the same gap, has (+1/0) at 1.42 eV; (0/−1) at 2.82 eV.", "At a charge of −1, it has 2 Si at 1.63 Å, where O had 2 Si at 1.64 Å. At a charge of 0, with one unpaired electron and 75% of the atoms' spin on one N, it has 2 Si at 1.69 Å, where O had 2 Si at 1.64 Å. At a charge of +1, with two unpaired electrons and 74% of the atoms' spin on one N, it has 2 Si at 1.79 Å, where O had 2 Si at 1.64 Å.", "HSE06 often makes so wide a gap too narrow, by a few tenths of an eV or, in the widest, by over 2 eV, so levels may lie further from one edge or both than is given, and one just inside the true gap may be missed."]}, "run_times": {"this_property": ["Our DFT code, r²SCAN single point (11 atoms, 75 k-points): 4 s on 4 vCPUs (AMD EPYC).", "Our DFT code, HSE06 single point with band energies (11 atoms, 36 k-points, bands at 2 k-points): 18 s on 16 vCPUs (AMD EPYC).", "Our DFT code, r²SCAN single point with band energies (11 atoms, 150 k-points, bands at 4 k-points): 4 s on 4 vCPUs (AMD EPYC).", "Our DFT code, r²SCAN DFPT Γ-point phonons, permittivity and Born charges with their ground state (11 atoms, 75 k-points, 75-point k-mesh for the density and further k-points of its own for the field's response): 20 s on 16 vCPUs (AMD EPYC).", "pydefect, finite-size charge corrections, 11 runs: 2 to 4 s each on 4 vCPUs (AMD EPYC), summing to 28 s.", "Its runs, timed or not, include those on the perfect crystal, and the semilocal search for the defect's structures."]}}